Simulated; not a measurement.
{"formula": "Sr2Mg2GeSi", "space_group": "P-6m2", "property": "band gap", "method": {"name": "HSE06, without phonons or spin–orbit coupling, but for the values that name the coupling", "program": "dft", "known_error": "In our tests on 27 semiconductors to which it gave under 1 eV, HSE06 missed the measured gap by 0.2 eV on average."}, "structure": {"cell": {"a": 4.631, "c": 8.719}, "sites": [["Sr", "2g", 0, 0, 0.2492], ["Mg", "1c", "1/3", "2/3", 0], ["Mg", "1f", "2/3", "1/3", 0.5], ["Ge", "1d", "1/3", "2/3", 0.5], ["Si", "1e", "2/3", "1/3", 0]], "relaxed_in": "r²SCAN", "starting_structure": "a calculated one from the Open Quantum Materials Database"}, "values": {"band_gap_eV": 0.29, "gap_type": "indirect", "valence_top_at": "Γ", "conduction_bottom_at": "M", "least_direct_gap_eV": 0.71, "least_direct_gap_at": "Γ", "band_gap_with_spin_orbit_eV": 0.27}, "ground_state": {"method": "r²SCAN", "program": "dft", "energy_above_hull_meV_per_atom": 74, "band_gap_eV": 0.17, "magnetic_order": "none"}, "notes_on_the_results": {"notes": ["The gap with spin–orbit coupling is HSE06's, less the 0.02 eV that the coupling takes from the gap in r²SCAN on this structure.", "The remaining notes are on the crystal's structure and ground state.", "Another structure of this formula, one from OQMD in space group P4mm, lies 74 meV per atom below the crystal."]}, "run_times": {"this_property": ["HSE06 single point with band energies, 2 runs (6 atoms, 108 k-points): 13 s (bands at 1 k-point) and 20 s (bands at 3 k-points) on 16 vCPUs (AMD EPYC).", "r²SCAN+SOC single point with band energies (6 atoms, 108 k-points, with a search for the band edges over many further k-points): 13 s on 16 vCPUs (AMD EPYC).", "Together these used 12 vCPU-minutes.", "Of these, the runs added for a study of the band edges with spin–orbit coupling (methods run: r²SCAN+SOC) used 3.5 vCPU-minutes.", "A calculation may also rest on runs that weren't added for it."]}}